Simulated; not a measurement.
{"formula": "Eu(CH3ON)2(HCO2)3", "space_group": "C2", "property": "Bader charges", "method": {"name": "r²SCAN, with Bader's analysis of the density", "program": "our DFT code", "known_error": "In our tests on over 100 crystals, our DFT code's and VASP's mean charges of an element differed by 0.01 e in the median, and by about 0.3 e at most, in perchlorates, where our DFT code's match a calculation with all the electrons."}, "notes": ["Sites are numbered by element in the order of the structure's list, and are given only where an element's atoms differ by 0.05 e or more.", "A Bader charge is not an oxidation state: in a salt it's usually smaller, and in an alloy it also counts how the atoms share the space.", "Our own script averages the atoms' charges, and gives any maximum of the density on a bond between two like atoms of a non-metal or metalloid to those atoms.", "The remaining notes are on the crystal's structure and ground state.", "r²SCAN puts Eu's filled 4f levels too high, which narrows the gap of a compound of divalent Eu or closes it, and its volume can be 5% too small. It also binds trivalent Eu too weakly, by about 0.6 eV for each Eu atom beyond its usual error, in our test against measurement.", "Beside the open 4f shell of trivalent Ce, Eu or Yb, the gap in r²SCAN usually opens at the 4f levels, and was 4 to 8 times too narrow in our tests on five oxides.", "r²SCAN can choose the wrong magnetic order, or give one to a crystal that really has none."], "caution": "The crystal's structure or ground state is in some doubt; see the notes after the results.", "structure": {"cell": {"a": 11.521, "b": 7.176, "c": 6.582, "beta": 108.89}, "sites": [["N", "4c", 0.1499, 0, 0.9699], ["H", "2a", 0, 0.5902, 0], ["H", "4c", 0.0132, 0.9682, 0.6871], ["H", "4c", 0.123, 0.1345, 0.9692], ["H", "4c", 0.1941, 0.1663, 0.3824], ["H", "4c", 0.2172, 0.9455, 0.0975], ["Eu", "2b", 0, 0.5179, 0.5], ["C", "2a", 0, 0.4378, 0], ["C", "4c", 0.0892, 0.8959, 0.8057], ["C", "4c", 0.2435, 0.2309, 0.5386], ["O", "4c", 0.0052, 0.3554, 0.8338], ["O", "4c", 0.1129, 0.7297, 0.7813], ["O", "4c", 0.1453, 0.6953, 0.3754], ["O", "4c", 0.182, 0.3367, 0.6182]], "relaxed_in": "r²SCAN", "starting_structure": "a measured one from the Crystallography Open Database"}, "values": {"mean_charges_e": {"N": -1.33, "H": 0.26, "Eu": 2.24, "C": 1.66, "O": -1.28}, "charges_of_unlike_sites_e": {"H1": 0.1, "H2": 0.07, "H3": 0.49, "H4": 0.06, "H5": 0.5, "C1": 1.69, "C2": 1.57, "C3": 1.73}, "mean_basin_volumes_Å3": {"N": 17.2, "H": 4.9, "Eu": 14.9, "C": 6.5, "O": 16.2}}, "ground_state": {"method": "r²SCAN", "program": "our DFT code", "energy_above_hull_meV_per_atom": 128, "magnetic_order": "ferromagnetic", "kind_of_order_is_decided_in_this_method": false}, "notes_on_the_results": {"notes": ["The remaining notes are on the crystal's structure and ground state.", "Its Eu has a moment of about 6 μB, which marks it as trivalent, or nearly so. The real trivalent ion has no moment in its ground state, since its orbital moment, which is left out here, cancels its spin. r²SCAN also puts its one empty majority-spin 4f level at or just above the Fermi level, which closes any real gap or makes it far too narrow.", "The magnetic order is undecided, since the lowest states are too close to rank with confidence.", "The gap depends on the order: in r²SCAN and on the same k-points, another state, with opposed spins and no net moment, has a gap that is 0.06 eV wider."]}, "run_times": {"this_property": ["Our DFT code, r²SCAN single point with Bader charges (25 atoms, 160 k-points, spin-polarised): 78 s on 16 vCPUs (Intel Xeon)."]}}